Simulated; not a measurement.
{"formula": "Bi2V3S6", "space_group": "P6_3/mcm", "property": "magnetic moments under pressure", "method": {"name": "r²SCAN, from cells of slightly less and more volume with the shape and atoms relaxed, at 0 K", "program": "dft", "known_error": "In our tests of r²SCAN on three strongly magnetic metals, the net moment's fall with pressure was within 12% of the measured one in two of them, but three times too small in YFe₂, and in 29 crystals whose d ln m/d ln V was 1 or more, another meta-GGA found no magnetic order in half, and typically differed by a factor of two in the rest."}, "notes": ["The values leave out spin–orbit coupling.", "The remaining notes are on the crystal's structure and ground state.", "Without a U, r²SCAN can turn an insulating sulfide or selenide with moments into a metal, as r²SCAN did GaV₄S₈ in our tests, though most such metals had no gap in HSE06 either.", "r²SCAN can give a metal moments that are too large, or that the real one lacks, and can choose the wrong order."], "caution": "The crystal's structure or ground state is in some doubt; see the notes after the results.", "structure": {"cell": {"a": 5.619, "c": 16.94}, "sites": [["Bi", "4d", "1/3", "2/3", 0], ["V", "6g", 0.3219, 0, 0.25], ["S", "4e", 0, 0, 0.1616], ["S", "8h", "1/3", "2/3", 0.1666]], "relaxed_in": "r²SCAN", "starting_structure": "a guess, made by putting other elements into another crystal's structure, and relaxing or resizing it with learned potentials"}, "values": {"log_moment_slope_with_log_volume": 5.56, "hydrostatic_bulk_modulus_GPa": 55.8}, "ground_state": {"method": "r²SCAN", "program": "dft", "energy_above_hull_meV_per_atom": 55, "magnetic_order": "antiferromagnetic"}, "notes_on_the_results": {"notes": ["With 2% less and more volume (steps of 0.02 in ln V), and the shape and atoms relaxed, in the same magnetic order, the pressure changes by +1.13 and −1.11 GPa, which is a bulk modulus of 55.8 GPa. Each 1% of volume changes a by 0.38% and c by 0.25%.", "The integral of the spin density's size, which is 0.34 μB per atom, changes by −13.21% when squeezed and by +9.02% when stretched, so d ln m/d ln V is 5.56.", "The remaining notes are on the crystal's structure and ground state.", "In its magnetic order, a distortion shifts atoms by up to 0.03 Å, which is averaged out in the structure that is given.", "Spin–orbit coupling takes the ground state's density of states at the Fermi level from 0.11 to 0.09 per eV per atom."]}, "run_times": {"this_property": ["r²SCAN relaxation in a fixed cell, 8 runs (44 atoms, 135 k-points, spin-polarised): from 2.4 min (3 steps) to 4.2 min (6 steps) on 16 vCPUs, summing to 25 min."]}}